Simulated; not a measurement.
{"formula": "Ta2Pt3Se8", "space_group": "Pbam", "property": "point defect", "of": {"defect": "V on Ta's site"}, "method": {"name": "r²SCAN supercell at one k-point, searched from several starting structures in PBEsol, corrected for its size, and set against HSE06's band edges", "program": "VASP 6.6.1, with our DFT code for the band edges and the permittivity, and pydefect 0.10.1 for the correction", "known_error": "Twenty-nine levels of Ti to Cu, nearly all in tetrahedral semiconductors, were 0.2 eV from measured ones on average, but both in gaps of over 3.5 eV were 0.8 too high; formation energies were 0.5 eV off for Schottky and Frenkel pairs, nearly all in halides, and a like calculation of neutral oxygen vacancies was 0.8 eV off."}, "notes": ["Charges from +2 to −2 were calculated, in a supercell of 78 atoms whose images lie 10.8 Å apart. There, at one mean-value k-point, away from Γ, VASP relaxed 22 defect structures with PBEsol, and then, with r²SCAN, the best at each charge that the defect held. A relaxation stops, often at its first step in the second functional, once it is predicted to gain under 4 meV more in the first or 8 meV in the second, and that gain is counted. One that runs out of steps may have up to 50 meV left. The size correction (after Kumagai and Oba) uses a static permittivity of 11.7 to 18.6 by axis.", "Where V has a partly filled d or f shell, its levels are less sure, since r²SCAN misplaces such a shell.", "An electron that might trap itself beside it wasn't sought. Only the nearest neighbours are listed, so longer bonds may be left out."], "caution": "Some of these results are doubtful; see the notes after them.", "structure": {"cell": {"a": 11.07, "b": 15.297, "c": 3.587}, "sites": [["Pt", "2a", 0, 0, 0], ["Pt", "4g", 0.1441, 0.2778, 0], ["Ta", "4h", 0.2006, 0.8749, 0.5], ["Se", "4g", 0.0308, 0.8418, 0], ["Se", "4g", 0.2216, 0.9996, 0], ["Se", "4h", 0.0667, 0.3747, 0.5], ["Se", "4h", 0.2347, 0.7085, 0.5]], "relaxed_in": "r²SCAN", "starting_structure": "a calculated one from the Materials Project"}, "values": {"host_band_gap_eV": 1.17, "stable_charges": [0, -1], "transition_levels": [{"charges": "0/-1", "above_valence_band_eV": 1.01, "below_conduction_band_eV": 0.16}], "formation_energy_with_fermi_level_at_valence_band_top_eV": {"0": 0.41, "-1": 1.42}, "formation_energy_with_fermi_level_in_mid_gap_eV": 0.41, "growth_for_these_energies": {"favours_the_defect": "most", "chemical_potentials_from_elements_at_0_K_eV": {"V": -1.73, "Ta": -2.18}, "in_equilibrium_with": ["solid PtSe₂ from the Materials Project", "solid TaPt₃ from the Materials Project", "solid V₃Se₄ from the Materials Project"]}, "unpaired_electrons": {"0": 0, "-1": 1}, "capture_of_a_carrier": {"charge_before": -1, "captures": "hole", "zero_phonon_line_eV": 1.01, "relaxation_energy_eV": 0.08, "mean_phonon_energy_meV": null, "huang_rhys_factor": null, "classical_barrier_to_nonradiative_capture_eV": null, "emission_peak_if_radiative_eV": 0.92, "emission_width_at_300_K_eV": 0.16}}, "ground_state": {"method": "r²SCAN", "program": "our DFT code", "energy_above_hull_meV_per_atom": 0, "magnetic_order": "none"}, "notes_on_the_results": {"notes": ["Aligned by the mean electrostatic potential, HSE06's valence-band top lies 0.25 eV below r²SCAN's, and its conduction-band bottom 0.06 eV above r²SCAN's, whose gap is 0.86 eV with the supercell's settings. These values leave out spin–orbit coupling, which narrows the ground state's gap by 0.05 eV. Unless it is said below, a deep level stays put while those edges move, so its depth changes by that edge's shift.", "At a charge of 0, it has 6 Se at 2.46 to 2.57 Å and 2 Pt at 2.87 Å, where Ta had 6 Se at 2.57 to 2.65 Å and 2 Pt at 2.90 Å. At a charge of −1, with one unpaired electron and 75% of the atoms' spin on one V, it has 6 Se at 2.48 to 2.61 Å and 2 Pt at 2.87 Å, where Ta had 6 Se at 2.57 to 2.65 Å and 2 Pt at 2.90 Å.", "At a charge of −1 the defect can capture a hole from the valence-band top, which frees 1.01 eV. The atoms then move, by 2.0 amu^½ Å in mass-weighted distance, and give 0.08 eV to phonons, so the emission peaks at 0.92 eV. Of that relaxation, 0.03 eV is the correction for the cell's size, mostly for the ions' polarisation beyond it. The motion and its forces are only those within the cell. They relax too little within the cell for the phonons' energy to be told from noise, but by a classical estimate the band is 0.16 eV wide at half its height at 300 K. As it came, that energy is 17 meV, for a Huang–Rhys factor of 4.9, which is only for information. The two states' parabolas cross 2.5 eV up, which is the classical barrier to capture without light. Any error in HSE06's gap passes into these energies. This isn't the light of a transition within V's own d or f shells, which wasn't calculated. With so little relaxation the barrier can't be told from noise either. In our tests in GaN, this method's emission peaks were 0.15 to 0.9 eV too low.", "The remaining notes are on the crystal's structure and ground state.", "At its size, the gap in r²SCAN is typically 20 to 40% too narrow, by our tests, and can be under half the real one."]}, "run_times": {"this_property": ["Our DFT code, r²SCAN single point (26 atoms, 20 k-points): 24 s on 4 vCPUs (AMD EPYC).", "Our DFT code, HSE06 single point with band energies (26 atoms, 24 k-points, bands at 2 k-points): 5.2 min on 32 vCPUs (AMD EPYC).", "Our DFT code, HSE06 single point (26 atoms, 24 k-points): 4.2 min on 32 vCPUs (AMD EPYC).", "Our DFT code, r²SCAN single point with band energies (26 atoms, 32 k-points, bands at 4 k-points): 42 s on 4 vCPUs (AMD EPYC).", "Our DFT code, r²SCAN DFPT Γ-point phonons, permittivity and Born charges with their ground state (26 atoms, 40 k-points, further k-points of its own for the field's response): 15 s on one H100 GPU.", "pydefect, finite-size charge corrections, 20 runs: 2 to 3 s each on 4 vCPUs, summing to 43 s.", "Its runs, timed or not, include those on the perfect crystal, and any on an element, but not those behind its hull of competing phases."]}}